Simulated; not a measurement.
{"formula": "La3Cu2Zn3", "space_group": "Cmcm", "property": "relaxed structure and formation energy", "method": {"name": "r²SCAN", "program": "dft", "known_error": "On alloys and other crystals with few anions or none in our tests, it missed measured formation enthalpies by 0.05 eV per atom and volumes by 1.5% on average. Its competing phases and elements may have used any of our builds. Put on one zero, their energies agreed within 0.13 meV per atom in nine of ten, but about one magnetic run in fifty ended in another state."}, "notes": ["The hull is built from a list of measured and predicted phases of these elements, in the same method. Most of those were relaxed by a learned potential and then loosely by DFT, which in a few left the potential's cell as it was.", "In our tests the cohesive energies of 22 transition metals missed by 0.4 eV per atom on average, and a compound carries its elements' errors in proportion.", "The states at the Fermi level are averaged over about 0.1 eV.", "A label such as La1 counts that element's sites, in the structure's order.", "The formation energy is relative to double hcp La, fcc Cu and hcp Zn.", "Our list of phases has no other structure of this formula, so none was compared."], "values": {"formation_energy_eV_per_atom": -0.29, "energy_above_hull_meV_per_atom": 15, "cohesive_energy_eV_per_atom": 3.29, "band_gap_eV": 0.0, "states_at_fermi_level_per_eV_per_atom": 0.71, "unenhanced_sommerfeld_coefficient_mJ_per_K2_per_mol_of_atoms": 1.68, "density_g_per_cm3": 6.9, "volume_Å3_per_atom": 22.26, "magnetic_order": "none", "dimensions_of_bonding": 3, "is_polar": false, "nearest_neighbours_Å": {"Cu–Zn": 2.52, "La–Cu": 2.99, "La–Zn": 3.02}, "neighbours": {"La1": "5 Zn (1 at 3.02, 2 at 3.06 and 2 at 3.27 Å), 4 Cu at 3.44 Å and 6 La (4 at 3.75 and 2 at 3.82 Å)", "La2": "4 Cu (1 at 2.99, 2 at 3.08 and 1 at 3.29 Å), 7 Zn at 3.04 to 3.39 Å and 4 La (1 at 3.74, 2 at 3.75 and 1 at 3.82 Å)", "Cu": "4 Zn (1 at 2.52, 2 at 2.61 and 1 at 2.75 Å) and 6 La at 2.99 to 3.44 Å", "Zn1": "2 Cu at 2.52 Å (135° apart) and 7 La (1 at 3.02, 2 at 3.06 and 4 at 3.39 Å)", "Zn2": "3 Cu (2 at 2.61 and 1 at 2.75 Å), 1 Zn at 2.70 Å and 6 La at 3.04 to 3.33 Å"}, "shortest_distances_of_other_pairs_Å": {"Cu–Cu": 3.92}, "lowest_mixture_of_other_formulas": [{"formula": "LaCu2", "space_group": "P6/mmm", "share_of_atoms": 0.375, "formation_energy_eV_per_atom": -0.195, "structure_is_from": "the Materials Project"}, {"formula": "LaZn2", "space_group": "Imma", "share_of_atoms": 0.375, "formation_energy_eV_per_atom": -0.4, "structure_is_from": "the Materials Project"}, {"formula": "LaZn", "space_group": "Pm-3m", "share_of_atoms": 0.25, "formation_energy_eV_per_atom": -0.329, "structure_is_from": "the Materials Project"}], "energy_above_that_mixture_meV_per_atom": 15}, "structure": {"cell": {"a": 4.596, "b": 10.084, "c": 15.369}, "sites": [["La", "4c", 0, 0.0974, 0.25], ["La", "8f", 0, 0.4049, 0.1044], ["Cu", "8f", 0, 0.2984, 0.5982], ["Zn", "4c", 0, 0.7974, 0.25], ["Zn", "8f", 0, 0.1207, 0.0377]], "relaxed_in": "r²SCAN", "before_relaxation": {"source": "a calculated one from the Alexandria database", "space_group": "Cmcm", "cell": {"a": 4.613, "b": 10.355, "c": 15.232}, "sites": [["La", "4c", 0, 0.105, 0.25], ["La", "8f", 0, 0.4014, 0.1036], ["Cu", "8f", 0, 0.3008, 0.5979], ["Zn", "4c", 0, 0.8075, 0.25], ["Zn", "8f", 0, 0.1179, 0.0383]]}}, "notes_on_the_results": {"notes": ["DFT reaches this structure both by itself and after a learned potential has taken the relaxation's first steps. No distortion of lower symmetry was looked for, except any that an order of spins or orbitals brings, so the crystal may be unstable against one.", "No lower state came from starting with parallel or opposed spins."]}, "run_times": {"relaxation_and_ground_state": ["The learned potential PET-MAD, first guess at the structure, which DFT may not use (16 atoms): 14 s on 4 vCPUs (AMD EPYC).", "r²SCAN single point, 3 runs (16 atoms): from 20 s (96 k-points, light settings) to 60 s (30 k-points, spin-polarised) on 4 vCPUs (AMD EPYC), summing to 2.1 min.", "r²SCAN single point, 9 runs: from 13 s (16 atoms, 96 k-points, spin-polarised, light settings) to 56 s (32 atoms, 48 k-points, spin-polarised, light settings) on 16 vCPUs (AMD EPYC), summing to 4.5 min.", "r²SCAN relaxation, 2 runs (16 atoms): 18 s (48 k-points, 6 steps) and 29 s (120 k-points, 7 steps) on 16 vCPUs (AMD EPYC).", "r²SCAN single point with band energies (16 atoms, 160 k-points, bands at 154 k-points): 35 s on 16 vCPUs (AMD EPYC).", "Together these used 1.7 vCPU-hours."]}}